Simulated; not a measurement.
{"material": "amorphous SiO₂/largely crystalline HfO₂ with an oxide layer of 75% Ba and 25% Tb", "family": "dipole layers between amorphous silica and largely crystalline hafnia", "design": {"dopant": "Tb", "codopant": "Ba", "share": 75}, "added_cations_1e14_per_cm2": {"Ba": 5.44, "Tb": 1.81}, "method": "Learned potentials made this structure. NEP89 quenched the two films, and PET-MAD relaxed them, and then, with every mass set to 25 u, melted the middle of the stack at 5000 K, held it at 3200 K for 4.5 ps, cooled it to 1400 K in 9 ps and then to 100 K, and relaxed it. r²SCAN in our DFT code at 500 eV (PAW, Γ point, dipole correction) then relaxed it for up to 12 steps, towards 0.12 eV/Å. Atoms tagged 0 stayed where the potentials put them, and those tagged 2 moved as one body. The undoped stacks' and crystalline oxides' values were calculated beforehand in our DFT code, with the same PAW files. A threshold shift is the vacuum step of a blank, which is the same stack with a layer of HfO₂, less this stack's. The learned potential is poor for open 4f shells, so it melted Y in place of Tb, and only the DFT relaxation tells the two apart. There Tb is trivalent, with its 4f electrons held in the core, so their levels are left out of the gap.", "check_against_measurements": "This method missed its check: for six elements, differences between mean shifts were 0.32 V off, where 0.25 was allowed and predicting no change gives 0.44. That supports a large change's direction, and not its size. The other quantities are unchecked. No measured shift was compared for Ba. No measured shift was compared for Tb.", "limits": "There is no silicon channel, gate metal or fixed charge, and the layer was put at the interface by hand. The potentials have no explicit long-range electrostatics. PET-MAD's energies favour large dipoles more than r²SCAN's do, so it probably exaggerates differences between layers. The slab's free faces can set its gap. The melt's height is fixed by an assumed volume for each oxide, which the added thickness mostly repeats.", "note": "This is one small glass. Its step scatters from glass to glass by 0.6 to 1.2 V, depending on the layer, so only the mean of many is a prediction. A state's shares are as our DFT code divides it among the atoms, and another division would give other shares.", "caution": "Some of these results are doubtful; see the notes after them.", "zero_of_the_shifts": "The blank only adds HfO₂ to HfO₂, which should shift nothing, yet its vacuum step lies 0.26 ± 0.05 V from that of the stack with no layer, for an unknown cause. So the zero of these shifts is unsure by about that much, and those from the blank were mostly more negative than the measured ones.", "threshold_shift_of_all_cells_V": {"mean": -1.059, "standard_error": 0.084, "cells": 127, "mean_from_the_stack_with_no_layer": -0.798}, "r2SCAN": {"vacuum_step_hafnia_less_silica_eV": -0.835, "slab_gap_eV": 4.179, "highest_filled_state_shares": {"Si": 0.01, "O": 0.92, "Hf": 0.01, "Tb": 0.01, "Ba": 0.04}, "lowest_empty_state_shares": {"Si": 0.26, "O": 0.63, "Hf": 0.04, "Tb": 0.02, "Ba": 0.06}, "threshold_shift_V": -0.943, "largest_force_left_eV_per_angstrom": 0.091, "dopants": {"Ba": {"effective_coordination_number": 5.42, "oxygen_bond_angstrom": 2.719, "share_of_its_oxygens_on_Si": 0.64, "share_of_its_oxygens_on_Hf": 0.54}, "Tb": {"effective_coordination_number": 5.55, "oxygen_bond_angstrom": 2.29, "share_of_its_oxygens_on_Si": 0.18, "share_of_its_oxygens_on_Hf": 0.73}}, "Si_O_Si_bridges": 41, "oxygens_on_one_Si": 14, "O_O_bonds": 0}, "structure_from_the_learned_potentials": {"cell_angstrom": [10.5, 10.5, 30.0], "elements": "Si O O Si O O O O O O O O O O Si O O O O Si O Si O Si O O O Si O O Si O Si Si O O O O O Si O O Si Si Si Si Si O O O O O O Si Si O O O Si Si Si Si O O O O O O Si Si O O O O O Hf O O Hf Hf O O O Hf Hf O Hf O Hf O O Hf O O O O O O O O O O Hf Hf O Hf O Hf Hf Hf O O Hf O O O O O O O O Hf O O O O O O Hf O O Hf O Hf Hf O Hf O Hf Hf Hf O O O O O O Tb O O Tb Ba Ba O Ba O Ba O O Ba Ba", "tags": "01100000110010110111111101010010011001101110101111100110110000110000011012222112121222122211122222122121112111112111221112112121122211112221212211111111111111111", "positions_angstrom": [[5.218, 5.362, 8.215], [2.198, 4.201, 10.018], [5.774, 2.261, 10.113], [4.324, 3.213, 6.326], [1.137, 1.319, 6.142], [6.629, 0.207, 6.344], [0.399, 10.289, 8.296], [4.559, 6.758, 7.656], [10.08, 3.698, 9.652], [3.342, 8.856, 11.478], [2.836, 3.386, 5.684], [2.194, 7.564, 6.872], [0.989, 8.694, 10.287], [7.838, 1.337, 8.462], [1.115, 3.12, 9.476], [0.309, 6.07, 10.077], [4.456, 1.588, 6.455], [5.054, 0.875, 13.779], [8.107, 5.881, 10.004], [8.404, 10.035, 11.138], [5.541, 5.258, 9.806], [3.9, 7.985, 10.197], [5.544, 4.212, 13.861], [2.84, 8.367, 16.01], [0.028, 6.51, 5.723], [1.291, 7.896, 12.899], [10.154, 7.907, 7.877], [1.681, 8.929, 11.745], [5.563, 3.87, 5.45], [4.366, 4.037, 7.748], [0.409, 1.236, 11.78], [4.326, 9.26, 6.503], [7.028, 4.199, 6.152], [9.539, 5.258, 9.386], [8.998, 9.131, 9.907], [3.38, 8.829, 8.868], [7.637, 2.713, 6.36], [5.533, 7.622, 10.508], [1.318, 8.654, 16.412], [1.472, 2.885, 6.42], [1.951, 5.347, 12.187], [7.886, 4.973, 14.726], [6.537, 5.494, 13.928], [0.607, 7.782, 6.554], [1.805, 5.648, 10.629], [0.201, 0.11, 6.675], [1.246, 2.444, 14.472], [3.445, 9.585, 14.992], [1.244, 10.417, 12.254], [2.943, 6.94, 15.165], [6.714, 5.938, 12.237], [1.792, 2.91, 8.012], [9.182, 0.542, 6.363], [6.578, 6.191, 10.658], [6.408, 1.014, 9.394], [9.522, 5.233, 7.773], [6.94, 10.496, 10.594], [1.223, 1.864, 10.512], [10.381, 8.952, 9.109], [7.81, 1.194, 6.86], [5.103, 0.162, 6.896], [3.623, 8.076, 7.442], [9.399, 0.849, 11.361], [8.243, 9.31, 12.545], [5.194, 0.178, 8.504], [0.514, 9.245, 5.839], [6.644, 5.122, 7.447], [0.252, 3.848, 5.947], [9.777, 5.136, 6.186], [3.828, 0.699, 14.806], [0.369, 2.25, 13.061], [8.309, 4.967, 5.464], [9.285, 0.369, 18.471], [5.419, 8.569, 22.725], [5.421, 5.85, 22.541], [1.923, 7.105, 24.123], [1.922, 5.851, 22.541], [6.21, 1.878, 19.075], [0.216, 1.829, 17.686], [5.417, 1.849, 24.114], [7.194, 10.457, 20.827], [3.668, 0.556, 24.479], [3.841, 8.158, 17.273], [7.168, 9.687, 23.011], [0.17, 4.442, 23.029], [1.917, 3.324, 22.732], [1.851, 0.244, 20.217], [7.166, 2.997, 24.548], [8.916, 1.849, 24.117], [8.919, 3.328, 22.736], [9.19, 3.204, 17.18], [2.057, 3.442, 19.928], [6.892, 10.281, 16.079], [7.168, 8.251, 24.545], [1.913, 0.601, 22.528], [8.923, 5.856, 22.547], [8.916, 0.602, 22.528], [1.921, 8.571, 22.725], [9.217, 7.599, 16.943], [0.167, 2.996, 24.55], [5.418, 0.598, 22.527], [1.785, 3.03, 17.973], [3.669, 4.439, 23.021], [5.823, 0.863, 17.24], [0.37, 4.597, 20.89], [5.259, 5.596, 20.321], [3.671, 8.253, 24.544], [1.654, 6.556, 20.475], [7.361, 3.487, 18.39], [1.6, 6.058, 14.0], [7.133, 4.924, 20.922], [10.142, 7.016, 19.963], [5.42, 7.103, 24.124], [5.72, 7.307, 19.36], [3.346, 1.76, 20.136], [8.572, 2.875, 19.925], [7.166, 0.555, 24.484], [3.673, 5.808, 24.496], [3.736, 9.819, 20.854], [0.59, 1.935, 20.098], [3.655, 6.962, 20.692], [3.67, 9.688, 23.007], [8.339, 5.338, 18.462], [10.384, 6.337, 14.72], [7.17, 5.808, 24.501], [2.095, 5.351, 19.049], [8.92, 8.574, 22.733], [6.494, 2.709, 16.691], [8.99, 0.941, 20.378], [5.42, 3.324, 22.73], [0.177, 5.809, 24.504], [1.916, 1.849, 24.116], [5.181, 10.062, 18.743], [5.283, 0.751, 20.411], [4.027, 8.391, 19.294], [6.072, 6.862, 14.628], [0.171, 9.69, 23.009], [0.165, 0.555, 24.484], [8.922, 7.106, 24.129], [9.057, 5.363, 20.324], [7.169, 4.442, 23.026], [3.68, 4.347, 20.93], [3.667, 2.997, 24.545], [0.174, 8.252, 24.543], [4.113, 1.288, 16.298], [0.451, 1.667, 15.648], [1.391, 0.189, 18.296], [9.342, 5.421, 16.371], [5.59, 4.588, 18.6], [0.038, 9.979, 20.853], [0.023, 8.774, 18.33], [5.716, 8.937, 13.135], [9.844, 8.865, 14.679], [1.599, 4.023, 14.73], [7.562, 2.298, 14.507], [2.654, 1.665, 14.166], [6.661, 7.765, 17.038], [1.92, 8.402, 19.512], [3.011, 6.624, 10.16], [4.284, 2.986, 11.88], [3.904, 4.126, 16.633]]}, "structure_after_r2SCAN": {"cell_angstrom": [10.5, 10.5, 30.0], "elements": "Si O O Si O O O O O O O O O O Si O O O O Si O Si O Si O O O Si O O Si O Si Si O O O O O Si O O Si Si Si Si Si O O O O O O Si Si O O O Si Si Si Si O O O O O O Si Si O O O O O Hf O O Hf Hf O O O Hf Hf O Hf O Hf O O Hf O O O O O O O O O O Hf Hf O Hf O Hf Hf Hf O O Hf O O O O O O O O Hf O O O O O O Hf O O Hf O Hf Hf O Hf O Hf Hf Hf O O O O O O Tb O O Tb Ba Ba O Ba O Ba O O Ba Ba", "tags": "01100000110010110111111101010010011001101110101111100110110000110000011012222112121222122211122222122121112111112111221112112121122211112221212211111111111111111", "positions_angstrom": [[5.218, 5.362, 8.215], [2.186, 4.379, 9.884], [5.776, 2.345, 10.026], [4.324, 3.213, 6.326], [1.137, 1.319, 6.142], [6.629, 0.207, 6.344], [0.399, 10.289, 8.296], [4.559, 6.758, 7.656], [10.082, 3.792, 9.69], [3.361, 9.053, 11.425], [2.836, 3.386, 5.684], [2.194, 7.564, 6.872], [1.005, 8.779, 10.259], [7.838, 1.337, 8.462], [1.119, 3.242, 9.448], [0.276, 6.201, 10.018], [4.456, 1.588, 6.455], [4.611, 1.08, 13.457], [8.085, 5.958, 9.965], [8.39, 10.087, 11.018], [5.53, 5.316, 9.802], [3.911, 8.074, 10.221], [5.314, 4.452, 13.731], [2.568, 8.596, 15.825], [0.028, 6.51, 5.723], [1.3, 8.053, 12.79], [10.154, 7.907, 7.877], [1.708, 9.107, 11.681], [5.563, 3.87, 5.45], [4.366, 4.037, 7.748], [0.345, 1.355, 11.64], [4.326, 9.26, 6.503], [7.028, 4.199, 6.152], [9.518, 5.338, 9.381], [8.961, 9.103, 9.845], [3.38, 8.829, 8.868], [7.637, 2.713, 6.36], [5.535, 7.71, 10.462], [1.072, 8.908, 16.279], [1.472, 2.885, 6.42], [1.778, 5.355, 12.137], [7.585, 5.37, 14.726], [6.266, 5.759, 13.813], [0.607, 7.782, 6.554], [1.755, 5.762, 10.605], [0.201, 0.11, 6.675], [0.881, 2.69, 14.297], [3.079, 9.79, 14.735], [1.201, 10.575, 12.187], [2.638, 7.095, 15.119], [6.705, 6.053, 12.181], [1.792, 2.91, 8.012], [9.182, 0.542, 6.363], [6.559, 6.296, 10.616], [6.389, 1.061, 9.364], [9.522, 5.233, 7.773], [6.903, 10.539, 10.548], [1.282, 2.001, 10.479], [10.381, 8.952, 9.109], [7.81, 1.194, 6.86], [5.103, 0.162, 6.896], [3.623, 8.076, 7.442], [9.408, 0.886, 11.098], [8.228, 9.433, 12.451], [5.194, 0.178, 8.504], [0.514, 9.245, 5.839], [6.644, 5.122, 7.447], [0.252, 3.848, 5.947], [9.777, 5.136, 6.186], [3.483, 0.894, 14.579], [0.095, 2.419, 12.851], [8.309, 4.967, 5.464], [8.899, 0.842, 18.156], [5.076, 9.104, 22.368], [5.078, 6.385, 22.183], [1.58, 7.64, 23.765], [1.579, 6.386, 22.183], [5.904, 2.374, 18.757], [-0.137, 2.274, 17.444], [5.074, 2.384, 23.756], [6.851, 10.965, 20.504], [3.324, 1.091, 24.121], [3.638, 8.526, 17.036], [6.825, 10.222, 22.654], [-0.173, 4.977, 22.671], [1.574, 3.859, 22.374], [1.522, 0.71, 19.868], [6.823, 3.532, 24.191], [8.573, 2.384, 23.759], [8.576, 3.863, 22.378], [8.842, 3.623, 16.833], [1.718, 3.931, 19.547], [6.642, 10.593, 15.72], [6.825, 8.786, 24.187], [1.57, 1.136, 22.17], [8.58, 6.391, 22.189], [8.573, 1.137, 22.17], [1.578, 9.106, 22.367], [8.938, 8.026, 16.649], [-0.176, 3.531, 24.192], [5.074, 1.134, 22.169], [1.432, 3.496, 17.599], [3.326, 4.974, 22.663], [5.631, 1.19, 16.919], [0.05, 5.084, 20.533], [4.934, 6.068, 19.968], [3.328, 8.788, 24.186], [1.336, 7.034, 20.122], [7.032, 3.948, 18.024], [1.346, 6.277, 13.849], [6.784, 5.379, 20.568], [9.814, 7.478, 19.628], [5.077, 7.638, 23.766], [5.46, 7.807, 19.131], [3.0, 2.248, 19.744], [8.277, 3.391, 19.565], [6.823, 1.09, 24.126], [3.33, 6.343, 24.138], [3.405, 10.337, 20.517], [0.248, 2.424, 19.707], [3.333, 7.416, 20.345], [3.327, 10.223, 22.65], [8.019, 5.806, 18.137], [10.106, 6.697, 14.396], [6.827, 6.343, 24.144], [1.737, 5.84, 18.672], [8.577, 9.109, 22.376], [6.205, 3.048, 16.362], [8.625, 1.443, 20.052], [5.077, 3.858, 22.372], [-0.166, 6.344, 24.146], [1.573, 2.384, 23.758], [4.93, 10.514, 18.464], [4.937, 1.273, 20.065], [3.753, 8.872, 19.017], [5.654, 7.119, 14.39], [-0.172, 10.225, 22.652], [-0.178, 1.09, 24.127], [8.579, 7.641, 23.772], [8.717, 5.816, 19.996], [6.826, 4.977, 22.668], [3.328, 4.841, 20.559], [3.324, 3.532, 24.187], [-0.169, 8.787, 24.185], [3.884, 1.468, 16.048], [-0.044, 1.927, 15.387], [1.041, 0.65, 17.951], [9.202, 5.856, 16.165], [5.297, 5.116, 18.192], [-0.318, 10.491, 20.492], [-0.334, 9.219, 18.084], [5.688, 9.305, 13.059], [9.757, 9.259, 14.483], [1.144, 4.263, 14.598], [7.681, 2.727, 14.433], [2.297, 1.93, 14.093], [6.389, 7.97, 16.788], [1.618, 8.917, 19.231], [3.011, 6.73, 10.293], [4.182, 3.119, 11.744], [3.71, 4.406, 16.221]]}, "notes_on_the_results": {"known_limit": "Where our DFT code holds a lanthanide's 4f shell in the core, it uses pslibrary's PAW files with an added f projector. That projector was set by agreement with VASP, so a repeat in VASP isn't wholly independent. "}, "run_times": ["melt and quench of 2 cells with the learned potential PET-MAD, 64 runs (161 atoms): 2,252 to 5,806 s each on 4 vCPUs (AMD EPYC, Intel Xeon).", "r²SCAN relaxation in our DFT code, 127 runs (161 atoms): 147 to 1,047 s each on 16 vCPUs (AMD EPYC, Intel Xeon).", "HSE06 single point in our DFT code, 4 runs (161 atoms): 501 to 868 s each on 16 vCPUs (AMD EPYC, Intel Xeon)."]}